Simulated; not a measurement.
{"film": "amorphous InGaZnO₄", "defect": "one added H", "method": "Plane-wave PAW DFT in VASP 6.6.1, with the potentials In_d, Ga_d_GW, Zn, O and H, at 450 eV, in a periodic amorphous cell of about 72 metal atoms, made self-consistent at the one k-point (¼, ¼, ¼). Each run begins with a rough one in PBEsol, which in a charged cell gives a BRMIX warning, as it starts from neutral atoms. Every run is a single point at a structure that r²SCAN relaxed in our DFT code, in a cell that a learned potential had quenched. A defect's structure is a minimum from a search about one site. It needn't be the lowest there, nor its charge the stable one. The cell has one defect for about 100 O, and a uniform background cancels any charge. Its O are matched to the perfect film's by the least movement, which also names any vacant site, and a distance from the defect is from the nearest of that site and its H. r²SCAN and LAK are meta-GGAs, and HSE06 is a screened hybrid. A shift is a core electron's binding energy, as XPS sees it, less its element's mean in the perfect cell. An initial-state shift has no hole, and is that of the depth of r²SCAN's 1s level, for the metals too. A shift with the hole comes from the cost in total energy of taking an electron from one atom's O 1s, In 3d, Ga 2p or Zn 2p shell and out of the cell, while the valence electrons relax, without spin, and the atoms and the other core electrons are held. That cost less the 1s level's depth is set against its mean over eight O, or two atoms of that metal, drawn at random from the perfect cell, and the difference is added to the initial-state shift. A defect's cell is aligned with the perfect one on the levels of the half of the atoms that lie furthest from the defect. The atoms described are any hydroxyl's O, the nearest metal to any H on metal and, where electrons are trapped, the nearby metal or pair of metals whose spheres gain most s electrons in r²SCAN. Beside an H, those must also match the metals that hold the electrons in our DFT code. If that leaves no O or no metal, the most changed one is added, which is that within 4 Å whose 1s level the defect moves most, up or down. In, Ga and Zn count as bonded to O within 2.65, 2.35 and 2.5 Å, and to H within 2.45, 2.2 and 2.25, and H to O within 1.3.", "film's_making": "The film is modelled by 8 cubic, periodic and stoichiometric cells of 168 atoms, with no surface and no hydrogen of their own. A learned potential cooled each from a melt, at 10 K/ps from 1,900 to 700 K, at no pressure. r²SCAN relaxed the cells to zero pressure, though a cube keeps a shear stress of about 1 GPa, and aged them: it put a vacancy (neutral, and +2) or a proton at each O, or a hydride beside each metal atom, relaxed, undid that and relaxed again, and kept any form that was over 0.04 eV lower with no O–O or metal–metal bond. A wider search can still find lower ones. A sputtered or ALD film isn't made so, and its structure may differ.", "known_errors": "An initial-state shift can have the wrong sign beside a defect: in our first 450 or so defects, r²SCAN's hole added 0.4 to 1.0 eV at a hydroxyl, and took 0.3 to 1.0 eV from a metal with trapped electrons, 0.2 ± 0.1 from a hydride's metal and 0.1 ± 0.2 from an O beside a vacancy. Beside a charged defect that was alone, with no free carriers, the shifts would be roughly 0.2 eV higher for each positive charge and lower for each negative one, which can be 100% of them, and that isn't added. The few drawn atoms leave the zero of the shifts with a hole unsure by about 0.04 eV, or 8% of a shift of 0.5 eV. In five defects' cells, a cutoff of 600 eV or four k-points moved r²SCAN's shifts by at most 0.01 eV, or 2% of their mean size. Between gases, such shifts were within about 5% of those of PySCF with all electrons, though each metal had only two or three gases. No larger cell was tried, and no second code has repeated a film.", "lab_check": "Against hydroxyls' measured O 1s shifts in eight crystalline hydroxides and oxyhydroxides, r²SCAN's were 14% (0.16 eV) off on average, mostly too small, which passes our bar of 25%. LAK's and HSE06's were 12% off. In amorphous InGaZnO₄, ZnGa₂O₄ and ZnAl₂O₄, seven separations of O 1s from a metal's line, less the same in that metal's own oxide, were 92% (0.23 eV) off in r²SCAN, which misses that bar, though the sources themselves scatter by 0.1 to 0.3 eV. The shifts of metal–metal bonds in GaSe and InSe had the right sign and were 33% too small, but are too few for a test. No shift at a vacancy or a hydride was checked.", "series": "XPS shifts: added H atoms in amorphous InGaZnO₄", "cell": {"name": "cell 5, site 152", "atoms_with_no_defect": "In24 Ga24 Zn24 O96", "side_Å": 12.84, "film's_density_g/cm³": 5.84}, "charge": "−1", "hydrogen_is": "H on metal", "atoms_within_4_Å_of_the_defect_or_described_below,_by_their_numbers_in_this_cell,_xyz_in_Å": "H 168: 0.00 0.00 0.00; Zn 71: 0.98 -0.96 1.02; In 6: -1.37 0.79 -0.97; O 149: 0.00 0.50 2.38; Zn 69: 1.51 -0.61 -1.99; O 84: 0.07 0.56 -2.60; O 80: 1.83 -1.89 -0.57; O 86: -1.91 -1.33 -1.39; O 82: 2.26 1.83 -0.03; O 152: -2.59 1.44 0.66; O 79: 0.01 -2.32 2.20; O 122: -0.48 2.90 -1.30; Zn 63: -1.49 2.00 2.25; Ga 39: -2.63 -2.09 0.13; O 113: 2.96 -0.72 1.57; In 11: -1.30 -0.99 3.15; In 19: 0.93 3.46 0.15; O 146: -2.94 -1.11 1.75; Zn 64: 3.36 1.27 1.47; O 150: -2.91 1.73 -2.08", "about_this_form": ["This form came from a search for H on metal, which usually isn't the lowest at this charge: in r²SCAN a hydroxyl beside a metal–metal bond is often lower."], "atoms": [{"line": "O 1s of atom 146", "is": "the most changed O within 4 Å", "neighbours_(and_how_many_O_each_metal_has)": "Ga at 1.92 Å (4 O), Ga at 2.12 Å (5 O), In at 2.16 Å (5 O), In at 2.22 Å (5 O)", "from_the_defect_Å": 3.6, "in_the_perfect_film": "Ga at 1.92 Å (4 O), In at 2.12 Å (5 O), Ga at 2.13 Å (5 O), In at 2.16 Å (5 O)", "moved_from_there_Å": 0.18, "initial-state_shift_in_r²SCAN_eV": 0.86, "of_which_the_change_from_the_perfect_film_eV": 0.24, "shift_with_the_hole_eV": {"r²SCAN": 0.72, "LAK": 0.75, "HSE06": 0.77}}, {"line": "Zn 2p of atom 71", "is": "the nearest metal to an H on metal", "neighbours": "O at 2.03, 2.04, 2.07 and 2.22 Å; H at 1.71 Å; nearest metal Zn at 3.08 Å", "from_the_defect_Å": 1.71, "in_the_perfect_film": "O at 2.01, 2.02, 2.04, 2.22 and 2.23 Å; nearest metal In at 3.06 Å", "moved_from_there_Å": 0.24, "initial-state_shift_in_r²SCAN_eV": 0.39, "of_which_the_change_from_the_perfect_film_eV": 0.42, "shift_with_the_hole_eV": {"r²SCAN": 0.03, "LAK": 0.01, "HSE06": 0.04}}], "other_atoms_within_4_Å": {"columns": "the atom (and its neighbours), its distance from the defect in Å, its initial-state shift in r²SCAN, and the change in that from the perfect film, in eV", "rows": ["In 6 (5 O and 1 H, was 6 O) 1.86 -0.17 0.04", "O 149 (InGaZn2) 2.43 -0.13 -0.08", "Zn 69 (4 O) 2.56 0.06 -0.02", "O 84 (In3Zn) 2.66 0.13 0.04", "O 80 (InZn3) 2.70 -0.06 0.03", "O 86 (InGa2, was InGaZn) 2.71 -0.25 0.11", "O 82 (InGaZn) 2.91 -0.08 -0.10", "O 152 (InGaZn) 3.04 -0.20 0.03", "O 79 (InGaZn) 3.20 -0.01 0.17", "O 122 (In3Ga) 3.21 0.04 0.05", "Zn 63 (5 O) 3.36 0.04 0.02", "Ga 39 (4 O) 3.36 0.20 0.16", "O 113 (GaZn3) 3.43 0.23 0.17", "In 11 (5 O) 3.55 0.23 0.12", "In 19 (5 O) 3.59 -0.09 -0.01", "Zn 64 (4 O) 3.88 -0.14 0.04", "O 150 (InGa2) 3.97 -0.25 -0.11"]}, "initial-state_shifts_in_r²SCAN_of_the_cell's_96_O": {"mean_change_from_the_perfect_film_of_the_11_within_4_Å_eV": 0.05, "greatest_eV": {"here": 0.86, "at_the_same_sites_in_the_perfect_film": 0.68}, "number_over_+0.8_eV": {"here": 1, "at_the_same_sites_in_the_perfect_film": 0}}, "rough_addition_to_the_shifts_beside_the_defect_if_it_were_alone,_with_no_background_or_free_carriers,_as_a_point_charge_in_the_film's_calculated_static_permittivity_eV": -0.2, "mean_seconds_for_one_hole_on_16_vCPUs,_with_the_last_two_starting_from_r²SCAN's_orbitals": {"the start in PBEsol": 250, "r²SCAN": 486, "LAK": 466, "HSE06": 2822}, "run_times": ["r²SCAN ground state, with core levels and field gradients, in VASP, 2 runs (168 to 169 atoms): 502 to 1,018 s each on 16 vCPUs (AMD EPYC).", "single points with a core hole in r²SCAN, then LAK, then HSE06, in VASP, 2 runs (169 atoms): 4,025 to 4,028 s each on 16 vCPUs (AMD EPYC, Intel Xeon).", "LAK ground state, with core levels and field gradients, in VASP (169 atoms): 1,022 s on 16 vCPUs (Intel Xeon).", "HSE06 ground state, with core levels and field gradients, in VASP (169 atoms): 3,217 s on 16 vCPUs (AMD EPYC)."]}